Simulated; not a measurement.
{"material": "amorphous MgO on InSb", "family": "amorphous insulators on silicon, germanium and other cubic channels", "design": {"channel": "InSb", "host": "Mg", "guest": null, "share": 0.1, "nitrogen": 0}, "what": "one periodic stack of amorphous MgO and InSb(001), with two interfaces", "formula": "In48Mg115O127Sb40", "method": "A stack is periodic, with two abrupt interfaces on InSb(001), and has no native oxide, interlayer, hydrogen or fixed charge. Both of the channel's faces end in In. The insulator has just enough extra anions to take the electrons of the faces' cut bonds. The insulator was melted and quenched between the faces by the learned potential PET-MAD, with every mass set to 25 u, under restraints that keep the channel whole, its back bonds free of anions, the anions apart and the film unpolarised. Then r²SCAN relaxed it for up to about eight steps at one k-point, with the channel's inner planes held, and lined up the two sides by the potentials at their atoms. The insulator's edges are medians over 6 cells of the glass alone, which PET-MAD quenched and r²SCAN relaxed. They are from PBE0 with 1/ε∞ of exact exchange, in one snapshot of PET-MAD's zero-point and 300 K vibrations. The channel's edges are HSE06's at r²SCAN's lattice, with the valence edge raised as spin–orbit coupling raises r²SCAN's. The code is our DFT code, but for the channel's lattice and spin–orbit shift and the glass's ε∞, which are VASP's.", "check_against_measurements": {"summary": "This method failed its check, against internal photoemission from one group on 12 channels and photoemission from seven groups on silicon. Between channels, a change in the insulator's conduction edge over the channel's valence edge was 0.68 eV off (root mean square), where 0.5 was allowed and predicting no change gives 0.70. A change of insulator was 0.69 eV off for electrons, against 0.64, and 0.87 for holes, against 0.92. Without silica, both were about twice as far off as predicting no change. Against internal photoemission, the conduction edges of insulators other than silica lay 0.5 eV too low on silicon, on average, and 0.5 eV too high on germanium. Barriers for holes were 0.7 eV too high on average, and Al₂O₃'s and HfO₂'s on silicon 0.9 to 2.3 eV too high. Nine of the alloy channels weren't compared, SiGe among them. The channel's gap, which the barrier for electrons subtracts, is unchecked, as are the density, the permittivity and the bonds.", "properties": {}}, "caveats": ["The potential feels no long-range field, and it sets where the ions near the interface end up, and so the interface's dipole. Melting eight pairs again in r²SCAN moved their mean barriers by up to 0.7 eV, and the standard errors leave that out.", "A stack has a gap if r²SCAN gives it over 0.3 eV at its one k-point. The others are averaged in, and the mean is unsound if they are the majority.", "By our own rule, a cell is partly crystallised if its cations' strongest Bragg peak is over half a perfect crystal's. Glassy ones have 0.15 to 0.4 of it, and some lie between.", "The hybrid's gaps of these glasses can miss those of real films by about 2 eV either way. Silica's is 9.9 eV against a measured 8.9 (Afanas'ev and Stesmans, 2000)."], "caution": "Some of these results are doubtful; see the notes after them.", "this_stack": {"electron_barrier_ev": 2.671, "hole_barrier_ev": 2.973, "r2scan_gap_at_one_k_point_ev": 0.142}, "mean_of_all_stacks": {"electron_barrier_ev": 2.729, "hole_barrier_ev": 2.915, "percent_with_a_gap": 90.0}, "partly_crystallised": false, "strongest_bragg_peak_of_the_cations": 0.139, "mean_atom_of_the_channel_faces": {"bonds_to_insulator_anions": 2.25, "bonds_to_insulator_cations": 0.75, "bonds_along_the_face": 0.125, "share_with_under_four_bonds": 0.0}, "largest_force_left_ev_angstrom": 0.758, "quench_ps": 13.8, "structure_from_learned_potential": {"lattice_angstrom": [[13.113, 0.0, 0.0], [0.0, 13.113, 0.0], [0.0, 0.0, 35.306]], "sites_fractional": [["In", 0.9097, 0.9874, 0.4844], ["In", 0.2463, 0.3507, 0.4622], ["In", 0.0283, 0.508, 0.4753], ["In", 0.2588, 0.769, 0.4739], ["In", 0.5358, 0.0671, 0.4621], ["In", 0.75, 0.2543, 0.46], ["In", 0.4909, 0.5029, 0.462], ["In", 0.8014, 0.8142, 0.4549], ["Sb", 0.1028, 0.3949, 0.4097], ["Sb", 0.3654, 0.1512, 0.4232], ["Sb", 0.1178, 0.8854, 0.4258], ["Sb", 0.3727, 0.6413, 0.4205], ["Sb", 0.6255, 0.3848, 0.4153], ["Sb", 0.8827, 0.1253, 0.4206], ["Sb", 0.624, 0.8952, 0.4188], ["Sb", 0.8959, 0.6333, 0.4228], ["In", 0.9975, 0.2447, 0.3695], ["In", 0.2551, 0.9995, 0.3778], ["In", 0.0165, 0.7583, 0.3737], ["In", 0.256, 0.5103, 0.3711], ["In", 0.4983, 0.25, 0.3724], ["In", 0.7543, 0.0072, 0.3714], ["In", 0.5048, 0.7577, 0.3723], ["In", 0.7616, 0.5097, 0.3741], ["Sb", 0.125, 0.125, 0.325], ["Sb", 0.375, 0.375, 0.325], ["Sb", 0.125, 0.625, 0.325], ["Sb", 0.375, 0.875, 0.325], ["Sb", 0.625, 0.125, 0.325], ["Sb", 0.875, 0.375, 0.325], ["Sb", 0.625, 0.625, 0.325], ["Sb", 0.875, 0.875, 0.325], ["In", 0.0, 0.0, 0.2786], ["In", 0.25, 0.25, 0.2786], ["In", 0.0, 0.5, 0.2786], ["In", 0.25, 0.75, 0.2786], ["In", 0.5, 0.0, 0.2786], ["In", 0.75, 0.25, 0.2786], ["In", 0.5, 0.5, 0.2786], ["In", 0.75, 0.75, 0.2786], ["Sb", 0.125, 0.375, 0.2321], ["Sb", 0.375, 0.125, 0.2321], ["Sb", 0.125, 0.875, 0.2321], ["Sb", 0.375, 0.625, 0.2321], ["Sb", 0.625, 0.375, 0.2321], ["Sb", 0.875, 0.125, 0.2321], ["Sb", 0.625, 0.875, 0.2321], ["Sb", 0.875, 0.625, 0.2321], ["In", 0.0, 0.25, 0.1857], ["In", 0.25, 0.0, 0.1857], ["In", 0.0, 0.75, 0.1857], ["In", 0.25, 0.5, 0.1857], ["In", 0.5, 0.25, 0.1857], ["In", 0.75, 0.0, 0.1857], ["In", 0.5, 0.75, 0.1857], ["In", 0.75, 0.5, 0.1857], ["Sb", 0.125, 0.125, 0.1393], ["Sb", 0.375, 0.375, 0.1393], ["Sb", 0.125, 0.625, 0.1393], ["Sb", 0.375, 0.875, 0.1393], ["Sb", 0.625, 0.125, 0.1393], ["Sb", 0.875, 0.375, 0.1393], ["Sb", 0.625, 0.625, 0.1393], ["Sb", 0.875, 0.875, 0.1393], ["In", 0.9997, 0.0088, 0.0898], ["In", 0.2653, 0.2288, 0.0921], ["In", 0.9856, 0.5135, 0.0912], ["In", 0.2457, 0.7524, 0.0929], ["In", 0.4937, 0.0073, 0.0902], ["In", 0.7522, 0.2475, 0.0925], ["In", 0.5014, 0.4953, 0.0927], ["In", 0.7484, 0.7486, 0.0916], ["Sb", 0.1228, 0.3706, 0.0585], ["Sb", 0.3869, 0.1274, 0.0347], ["Sb", 0.1231, 0.8747, 0.0449], ["Sb", 0.3657, 0.6167, 0.0491], ["Sb", 0.6755, 0.4213, 0.0564], ["Sb", 0.8704, 0.1317, 0.0394], ["Sb", 0.6235, 0.876, 0.0462], ["Sb", 0.8579, 0.6325, 0.0365], ["In", 0.9732, 0.3115, 0.0068], ["In", 0.2901, 0.9495, 0.9978], ["In", 0.9432, 0.8147, 0.0005], ["In", 0.2152, 0.5059, 0.0086], ["In", 0.5971, 0.3113, 0.9977], ["In", 0.7758, 0.961, 0.9971], ["In", 0.5066, 0.7291, 0.006], ["In", 0.7321, 0.539, 0.9724], ["Mg", 0.351, 0.7383, 0.9314], ["O", 0.4671, 0.3971, 0.6202], ["O", 0.7847, 0.202, 0.7329], ["Mg", 0.1642, 0.1351, 0.8534], ["O", 0.3028, 0.9027, 0.5003], ["Mg", 0.7591, 0.5788, 0.5959], ["Mg", 0.3326, 0.0979, 0.9184], ["Mg", 0.389, 0.4877, 0.6843], ["Mg", 0.0794, 0.9696, 0.9405], ["Mg", 0.1038, 0.7228, 0.796], ["Mg", 0.5568, 0.6373, 0.6851], ["O", 0.1035, 0.2471, 0.8848], ["Mg", 0.8238, 0.1016, 0.9233], ["O", 0.4577, 0.2288, 0.5522], ["Mg", 0.3432, 0.9701, 0.71], ["O", 0.5874, 0.2301, 0.7052], ["O", 0.0366, 0.8477, 0.6717], ["Mg", 0.1591, 0.1881, 0.5494], ["O", 0.0718, 0.8593, 0.7752], ["Mg", 0.2426, 0.9198, 0.8891], ["Mg", 0.5862, 0.6696, 0.9192], ["O", 0.8526, 0.8058, 0.7397], ["Mg", 0.9137, 0.5051, 0.8112], ["Mg", 0.5237, 0.3552, 0.7237], ["O", 0.9929, 0.2085, 0.7591], ["O", 0.215, 0.2871, 0.5151], ["Mg", 0.4452, 0.2168, 0.6729], ["O", 0.3352, 0.9252, 0.7647], ["O", 0.8912, 0.327, 0.5929], ["Mg", 0.3448, 0.3135, 0.974], ["O", 0.7136, 0.7165, 0.5744], ["Mg", 0.9211, 0.7194, 0.8299], ["O", 0.8665, 0.4168, 0.9779], ["O", 0.6254, 0.2258, 0.8105], ["Mg", 0.0237, 0.2747, 0.6138], ["O", 0.2346, 0.8442, 0.8353], ["Mg", 0.3963, 0.809, 0.6587], ["Mg", 0.9635, 0.0235, 0.8745], ["O", 0.9867, 0.3843, 0.8348], ["Mg", 0.8862, 0.4212, 0.6364], ["O", 0.4698, 0.0558, 0.9352], ["Mg", 0.8982, 0.876, 0.6911], ["Mg", 0.9889, 0.5694, 0.5707], ["Mg", 0.0952, 0.3322, 0.6895], ["Mg", 0.1415, 0.4025, 0.5468], ["O", 0.6585, 0.5901, 0.638], ["Mg", 0.8055, 0.0854, 0.6938], ["Mg", 0.9315, 0.6777, 0.7393], ["O", 0.1582, 0.8527, 0.5678], ["O", 0.0377, 0.9704, 0.5199], ["O", 0.9738, 0.0762, 0.9296], ["Mg", 0.1872, 0.9618, 0.5287], ["Mg", 0.2817, 0.8942, 0.5952], ["O", 0.7942, 0.5297, 0.5455], ["O", 0.9675, 0.6996, 0.5456], ["O", 0.8537, 0.2531, 0.9097], ["O", 0.9891, 0.6244, 0.7871], ["Mg", 0.6607, 0.0818, 0.6231], ["O", 0.5839, 0.8178, 0.9223], ["O", 0.6481, 0.9112, 0.8533], ["Mg", 0.714, 0.7346, 0.7455], ["O", 0.9695, 0.6156, 0.926], ["O", 0.0516, 0.142, 0.5849], ["O", 0.4127, 0.9658, 0.5813], ["O", 0.2796, 0.0507, 0.8669], ["Mg", 0.1667, 0.9148, 0.6738], ["O", 0.0467, 0.6151, 0.7111], ["Mg", 0.4515, 0.5615, 0.8619], ["Mg", 0.8645, 0.3919, 0.5427], ["O", 0.2078, 0.4241, 0.7897], ["Mg", 0.5498, 0.0605, 0.7001], ["O", 0.6592, 0.4071, 0.9481], ["O", 0.6855, 0.2056, 0.9696], ["Mg", 0.5666, 0.7205, 0.8032], ["O", 0.1723, 0.3052, 0.5922], ["Mg", 0.3138, 0.3659, 0.7384], ["Mg", 0.6054, 0.1134, 0.9357], ["O", 0.5899, 0.3876, 0.5542], ["O", 0.7974, 0.0051, 0.7843], ["Mg", 0.779, 0.3155, 0.9511], ["Mg", 0.4004, 0.7128, 0.5602], ["O", 0.2517, 0.0765, 0.5562], ["Mg", 0.0771, 0.9025, 0.8304], ["Mg", 0.6089, 0.8622, 0.6761], ["O", 0.4488, 0.4908, 0.8112], ["O", 0.2311, 0.9903, 0.9444], ["Mg", 0.5922, 0.4537, 0.6467], ["Mg", 0.9901, 0.4908, 0.9561], ["O", 0.286, 0.6898, 0.5259], ["Mg", 0.3064, 0.5378, 0.7977], ["Mg", 0.694, 0.0605, 0.5419], ["Mg", 0.4341, 0.904, 0.522], ["O", 0.5131, 0.796, 0.5437], ["Mg", 0.3916, 0.0479, 0.6299], ["Mg", 0.3735, 0.3422, 0.8898], ["Mg", 0.7228, 0.3466, 0.8034], ["O", 0.2173, 0.6518, 0.7734], ["Mg", 0.6044, 0.2535, 0.5299], ["Mg", 0.9581, 0.0341, 0.5664], ["O", 0.0608, 0.7334, 0.8513], ["O", 0.5635, 0.5654, 0.5095], ["O", 0.395, 0.8282, 0.9773], ["Mg", 0.5886, 0.6931, 0.6062], ["Mg", 0.3215, 0.6681, 0.7294], ["Mg", 0.1334, 0.3712, 0.8465], ["O", 0.7218, 0.4051, 0.8562], ["Mg", 0.6998, 0.5592, 0.8585], ["O", 0.9971, 0.4464, 0.5294], ["O", 0.3524, 0.5151, 0.738], ["O", 0.3941, 0.3856, 0.4796], ["O", 0.0374, 0.418, 0.6491], ["Mg", 0.045, 0.1073, 0.7142], ["Mg", 0.557, 0.2908, 0.5972], ["Mg", 0.1138, 0.3114, 0.7665], ["O", 0.6106, 0.3995, 0.7665], ["Mg", 0.2544, 0.1608, 0.6976], ["Mg", 0.5665, 0.9562, 0.8092], ["O", 0.4719, 0.6119, 0.5901], ["Mg", 0.3488, 0.9591, 0.8238], ["O", 0.6575, 0.7359, 0.6956], ["O", 0.6803, 0.9629, 0.5883], ["O", 0.5818, 0.6132, 0.9744], ["O", 0.0838, 0.1941, 0.6654], ["Mg", 0.6464, 0.1902, 0.7557], ["O", 0.8422, 0.8032, 0.8967], ["O", 0.6222, 0.8422, 0.7705], ["O", 0.4092, 0.2788, 0.7695], ["O", 0.3117, 0.1706, 0.6441], ["O", 0.9289, 0.8926, 0.5876], ["Mg", 0.7284, 0.2771, 0.682], ["O", 0.648, 0.1572, 0.4892], ["Mg", 0.9474, 0.5003, 0.7002], ["O", 0.3814, 0.8517, 0.8974], ["Mg", 0.2027, 0.7093, 0.8663], ["Mg", 0.48, 0.477, 0.5692], ["O", 0.8472, 0.3807, 0.6888], ["Mg", 0.1823, 0.3312, 0.9236], ["Mg", 0.8935, 0.3275, 0.7405], ["Mg", 0.6965, 0.9576, 0.7481], ["O", 0.7572, 0.3417, 0.5082], ["O", 0.0386, 0.8215, 0.9529], ["O", 0.3967, 0.1082, 0.7124], ["Mg", 0.8632, 0.1345, 0.7736], ["O", 0.8255, 0.4269, 0.7758], ["O", 0.0797, 0.9248, 0.8873], ["Mg", 0.1134, 0.7198, 0.6826], ["Mg", 0.7845, 0.8526, 0.598], ["O", 0.1648, 0.2417, 0.8137], ["O", 0.8346, 0.7935, 0.6479], ["O", 0.3, 0.9384, 0.649], ["Mg", 0.5048, 0.547, 0.7631], ["Mg", 0.1307, 0.5287, 0.6306], ["O", 0.5156, 0.0222, 0.5179], ["O", 0.4373, 0.6987, 0.7659], ["Mg", 0.8465, 0.6532, 0.9006], ["Mg", 0.8618, 0.3359, 0.862], ["O", 0.1802, 0.4877, 0.492], ["O", 0.3173, 0.6315, 0.845], ["Mg", 0.5204, 0.8225, 0.8701], ["Mg", 0.0173, 0.8388, 0.5481], ["O", 0.473, 0.8967, 0.6999], ["Mg", 0.258, 0.5496, 0.5319], ["O", 0.5239, 0.1019, 0.6447], ["O", 0.3109, 0.2446, 0.9281], ["O", 0.8905, 0.5617, 0.6182], ["O", 0.2346, 0.7969, 0.7049], ["O", 0.4088, 0.659, 0.6771], ["O", 0.8431, 0.2278, 0.821], ["Mg", 0.7236, 0.5071, 0.7479], ["O", 0.2755, 0.5016, 0.6441], ["O", 0.6617, 0.1803, 0.576], ["O", 0.9178, 0.8691, 0.8249], ["Mg", 0.7147, 0.8853, 0.9055], ["O", 0.4661, 0.3807, 0.9829], ["Mg", 0.1776, 0.7073, 0.5821], ["Mg", 0.1089, 0.5392, 0.7564], ["Mg", 0.6757, 0.4669, 0.5216], ["Mg", 0.0031, 0.216, 0.8193], ["Mg", 0.3631, 0.3216, 0.5288], ["Mg", 0.3576, 0.617, 0.627], ["O", 0.9231, 0.0144, 0.7164], ["O", 0.5366, 0.8138, 0.6307], ["Mg", 0.5148, 0.1674, 0.8484], ["Mg", 0.2815, 0.5393, 0.9152], ["O", 0.1447, 0.5484, 0.5726], ["O", 0.7371, 0.729, 0.4959], ["Mg", 0.4414, 0.1242, 0.7669], ["O", 0.2413, 0.4216, 0.8821], ["O", 0.0325, 0.4119, 0.7347], ["Mg", 0.5043, 0.3511, 0.806], ["Mg", 0.9993, 0.2239, 0.9214], ["O", 0.6901, 0.9833, 0.6922], ["O", 0.265, 0.436, 0.9588], ["O", 0.0487, 0.337, 0.9543], ["O", 0.8235, 0.5947, 0.7155], ["Mg", 0.6166, 0.7044, 0.5235], ["O", 0.2005, 0.2786, 0.7238], ["Mg", 0.472, 0.9102, 0.9375], ["O", 0.04, 0.0696, 0.8312], ["O", 0.4252, 0.6096, 0.9217], ["O", 0.8401, 0.0547, 0.5312], ["O", 0.4929, 0.4323, 0.8949], ["Mg", 0.1785, 0.1648, 0.621], ["Mg", 0.0899, 0.6772, 0.9502], ["Mg", 0.3043, 0.29, 0.8098], ["O", 0.397, 0.3429, 0.6936], ["Mg", 0.6201, 0.3521, 0.8941], ["O", 0.1814, 0.0231, 0.7126], ["Mg", 0.9921, 0.8034, 0.8981], ["O", 0.5479, 0.4947, 0.699], ["O", 0.6443, 0.6198, 0.7718], ["O", 0.6775, 0.3416, 0.6332], ["Mg", 0.3117, 0.3819, 0.6114], ["O", 0.7209, 0.0042, 0.9437], ["Mg", 0.4694, 0.8449, 0.7538], ["Mg", 0.341, 0.7492, 0.8095], ["Mg", 0.7732, 0.6676, 0.6694], ["Mg", 0.5021, 0.4905, 0.9476], ["O", 0.3351, 0.4437, 0.5584], ["O", 0.4159, 0.2754, 0.8452], ["Mg", 0.9766, 0.7841, 0.6257], ["O", 0.3158, 0.748, 0.6056], ["O", 0.5802, 0.0543, 0.7562], ["O", 0.4587, 0.0598, 0.8176], ["Mg", 0.5468, 0.8987, 0.5857], ["Mg", 0.7321, 0.1604, 0.8499], ["O", 0.4629, 0.8409, 0.819], ["Mg", 0.7698, 0.2501, 0.6048], ["O", 0.5728, 0.6615, 0.858], ["O", 0.2164, 0.6779, 0.9206], ["Mg", 0.403, 0.0929, 0.5491], ["Mg", 0.924, 0.9126, 0.7705], ["Mg", 0.825, 0.6761, 0.5336], ["O", 0.7742, 0.1566, 0.648], ["O", 0.8154, 0.0466, 0.8718], ["O", 0.0947, 0.6798, 0.6286], ["Mg", 0.7892, 0.9367, 0.8349], ["O", 0.0881, 0.5696, 0.987], ["O", 0.8382, 0.6048, 0.8458], ["O", 0.7187, 0.5952, 0.9159], ["O", 0.6213, 0.1953, 0.8881], ["Mg", 0.1943, 0.8937, 0.7498]]}, "structure_after_r2scan": {"lattice_angstrom": [[13.113, 0.0, 0.0], [0.0, 13.113, 0.0], [0.0, 0.0, 35.306]], "sites_fractional": [["In", 0.9156, 0.9679, 0.4793], ["In", 0.2079, 0.375, 0.4669], ["In", 0.0136, 0.5531, 0.4964], ["In", 0.2559, 0.732, 0.477], ["In", 0.5341, 0.0527, 0.4598], ["In", 0.7496, 0.2411, 0.4588], ["In", 0.4788, 0.4936, 0.4631], ["In", 0.8004, 0.7912, 0.4526], ["Sb", 0.0789, 0.4161, 0.4078], ["Sb", 0.3613, 0.1451, 0.4246], ["Sb", 0.1207, 0.8635, 0.4268], ["Sb", 0.3716, 0.6331, 0.418], ["Sb", 0.6169, 0.3738, 0.4174], ["Sb", 0.8885, 0.1199, 0.4199], ["Sb", 0.6266, 0.8839, 0.4175], ["Sb", 0.9091, 0.6026, 0.4238], ["In", 0.9992, 0.2473, 0.3698], ["In", 0.2514, 0.9969, 0.3785], ["In", 0.0087, 0.7515, 0.3739], ["In", 0.2499, 0.5035, 0.3711], ["In", 0.4918, 0.2435, 0.3724], ["In", 0.7539, 0.006, 0.3716], ["In", 0.5023, 0.7557, 0.3716], ["In", 0.7516, 0.499, 0.3749], ["Sb", 0.125, 0.125, 0.325], ["Sb", 0.375, 0.375, 0.325], ["Sb", 0.125, 0.625, 0.325], ["Sb", 0.375, 0.875, 0.325], ["Sb", 0.625, 0.125, 0.325], ["Sb", 0.875, 0.375, 0.325], ["Sb", 0.625, 0.625, 0.325], ["Sb", 0.875, 0.875, 0.325], ["In", 0.0, 0.0, 0.2786], ["In", 0.25, 0.25, 0.2786], ["In", 0.0, 0.5, 0.2786], ["In", 0.25, 0.75, 0.2786], ["In", 0.5, 0.0, 0.2786], ["In", 0.75, 0.25, 0.2786], ["In", 0.5, 0.5, 0.2786], ["In", 0.75, 0.75, 0.2786], ["Sb", 0.125, 0.375, 0.2321], ["Sb", 0.375, 0.125, 0.2321], ["Sb", 0.125, 0.875, 0.2321], ["Sb", 0.375, 0.625, 0.2321], ["Sb", 0.625, 0.375, 0.2321], ["Sb", 0.875, 0.125, 0.2321], ["Sb", 0.625, 0.875, 0.2321], ["Sb", 0.875, 0.625, 0.2321], ["In", 0.0, 0.25, 0.1857], ["In", 0.25, 0.0, 0.1857], ["In", 0.0, 0.75, 0.1857], ["In", 0.25, 0.5, 0.1857], ["In", 0.5, 0.25, 0.1857], ["In", 0.75, 0.0, 0.1857], ["In", 0.5, 0.75, 0.1857], ["In", 0.75, 0.5, 0.1857], ["Sb", 0.125, 0.125, 0.1393], ["Sb", 0.375, 0.375, 0.1393], ["Sb", 0.125, 0.625, 0.1393], ["Sb", 0.375, 0.875, 0.1393], ["Sb", 0.625, 0.125, 0.1393], ["Sb", 0.875, 0.375, 0.1393], ["Sb", 0.625, 0.625, 0.1393], ["Sb", 0.875, 0.875, 0.1393], ["In", 0.0065, 0.9976, 0.0913], ["In", 0.265, 0.2305, 0.0911], ["In", 0.9833, 0.5154, 0.0922], ["In", 0.25, 0.7497, 0.0929], ["In", 0.4939, 0.0048, 0.0906], ["In", 0.7523, 0.2477, 0.0936], ["In", 0.5013, 0.4941, 0.0927], ["In", 0.7495, 0.7512, 0.0913], ["Sb", 0.1193, 0.3728, 0.0582], ["Sb", 0.3911, 0.1272, 0.0345], ["Sb", 0.1323, 0.8735, 0.0435], ["Sb", 0.3652, 0.6135, 0.0474], ["Sb", 0.6648, 0.4083, 0.0533], ["Sb", 0.8745, 0.1251, 0.0424], ["Sb", 0.6192, 0.8738, 0.044], ["Sb", 0.847, 0.6206, 0.038], ["In", 0.97, 0.2999, 0.0087], ["In", 0.2966, 0.9471, 0.9954], ["In", 0.9879, 0.7491, 0.0035], ["In", 0.2052, 0.5123, 0.0069], ["In", 0.5682, 0.2888, 0.0015], ["In", 0.7137, 0.0302, 0.0003], ["In", 0.5068, 0.7219, 0.0023], ["In", 0.7223, 0.5132, 0.9723], ["Mg", 0.3464, 0.7241, 0.9305], ["O", 0.4718, 0.3494, 0.6239], ["O", 0.7774, 0.1878, 0.7308], ["Mg", 0.1586, 0.1238, 0.8533], ["O", 0.3016, 0.8724, 0.4973], ["Mg", 0.7396, 0.5482, 0.5965], ["Mg", 0.3229, 0.0889, 0.9182], ["Mg", 0.3822, 0.4738, 0.6856], ["Mg", 0.074, 0.9514, 0.9402], ["Mg", 0.0993, 0.7126, 0.7948], ["Mg", 0.5546, 0.6189, 0.6842], ["O", 0.0977, 0.2315, 0.887], ["Mg", 0.8205, 0.0821, 0.9208], ["O", 0.4534, 0.2084, 0.5449], ["Mg", 0.3399, 0.9647, 0.7072], ["O", 0.584, 0.2317, 0.6986], ["O", 0.0342, 0.8387, 0.6693], ["Mg", 0.152, 0.1737, 0.5488], ["O", 0.0691, 0.8501, 0.7746], ["Mg", 0.239, 0.908, 0.8881], ["Mg", 0.5833, 0.652, 0.9187], ["O", 0.8515, 0.7897, 0.7394], ["Mg", 0.9096, 0.4902, 0.8115], ["Mg", 0.5062, 0.3381, 0.7248], ["O", 0.9854, 0.1971, 0.7589], ["O", 0.1908, 0.2946, 0.5177], ["Mg", 0.4545, 0.2301, 0.6626], ["O", 0.3326, 0.9212, 0.7633], ["O", 0.8878, 0.3081, 0.5911], ["Mg", 0.3284, 0.3143, 0.9745], ["O", 0.7071, 0.6963, 0.5759], ["Mg", 0.9181, 0.7021, 0.8281], ["O", 0.8561, 0.3989, 0.9801], ["O", 0.6202, 0.2122, 0.8112], ["Mg", 0.0033, 0.2378, 0.6128], ["O", 0.2309, 0.8312, 0.8342], ["Mg", 0.3876, 0.7928, 0.6587], ["Mg", 0.961, 0.0135, 0.8732], ["O", 0.9789, 0.3709, 0.837], ["Mg", 0.8651, 0.4022, 0.6361], ["O", 0.4578, 0.0416, 0.9364], ["Mg", 0.8961, 0.8625, 0.6915], ["Mg", 0.9892, 0.5626, 0.5839], ["Mg", 0.074, 0.3182, 0.6885], ["Mg", 0.121, 0.3862, 0.5572], ["O", 0.6436, 0.571, 0.6388], ["Mg", 0.802, 0.073, 0.6913], ["Mg", 0.9251, 0.6596, 0.7382], ["O", 0.1584, 0.8332, 0.5647], ["O", 0.0363, 0.9449, 0.5168], ["O", 0.9685, 0.0592, 0.9295], ["Mg", 0.1876, 0.9433, 0.5235], ["Mg", 0.2798, 0.8769, 0.5942], ["O", 0.7805, 0.5128, 0.5454], ["O", 0.9727, 0.6663, 0.539], ["O", 0.8449, 0.2357, 0.9134], ["O", 0.985, 0.6113, 0.7864], ["Mg", 0.6604, 0.0638, 0.6207], ["O", 0.5769, 0.8003, 0.9236], ["O", 0.6441, 0.8926, 0.8545], ["Mg", 0.7088, 0.7245, 0.7426], ["O", 0.9612, 0.5809, 0.9231], ["O", 0.0476, 0.1103, 0.584], ["O", 0.4046, 0.9558, 0.579], ["O", 0.2756, 0.0396, 0.8661], ["Mg", 0.1638, 0.9061, 0.6724], ["O", 0.0439, 0.6051, 0.7096], ["Mg", 0.4504, 0.5458, 0.86], ["Mg", 0.8576, 0.3813, 0.5431], ["O", 0.2091, 0.4072, 0.7867], ["Mg", 0.5517, 0.0727, 0.6956], ["O", 0.6467, 0.3783, 0.95], ["O", 0.6641, 0.1755, 0.9761], ["Mg", 0.5611, 0.7065, 0.8009], ["O", 0.153, 0.2811, 0.5955], ["Mg", 0.2963, 0.3599, 0.7393], ["Mg", 0.5918, 0.0991, 0.9321], ["O", 0.5791, 0.3687, 0.5534], ["O", 0.7906, 0.9884, 0.7838], ["Mg", 0.7669, 0.2914, 0.9557], ["Mg", 0.3997, 0.6935, 0.5618], ["O", 0.2498, 0.0687, 0.5412], ["Mg", 0.0773, 0.8971, 0.8287], ["Mg", 0.5974, 0.8502, 0.6752], ["O", 0.4479, 0.4767, 0.8092], ["O", 0.2254, 0.9793, 0.9436], ["Mg", 0.5921, 0.4278, 0.6489], ["Mg", 0.9803, 0.4731, 0.958], ["O", 0.2846, 0.6635, 0.5303], ["Mg", 0.3025, 0.5241, 0.7968], ["Mg", 0.6899, 0.0403, 0.5381], ["Mg", 0.4348, 0.8801, 0.5167], ["O", 0.5092, 0.7775, 0.5434], ["Mg", 0.3856, 0.0447, 0.6271], ["Mg", 0.3674, 0.3264, 0.8888], ["Mg", 0.7204, 0.3316, 0.8045], ["O", 0.2132, 0.6397, 0.7735], ["Mg", 0.6098, 0.2412, 0.5259], ["Mg", 0.9541, 0.0062, 0.562], ["O", 0.0563, 0.7163, 0.8519], ["O", 0.5658, 0.5571, 0.5056], ["O", 0.3903, 0.818, 0.9759], ["Mg", 0.5801, 0.6768, 0.6068], ["Mg", 0.3149, 0.6569, 0.7282], ["Mg", 0.1235, 0.3532, 0.8483], ["O", 0.7168, 0.3896, 0.8572], ["Mg", 0.6963, 0.5426, 0.8582], ["O", 0.9898, 0.4424, 0.5374], ["O", 0.3464, 0.5039, 0.738], ["O", 0.3593, 0.405, 0.485], ["O", 0.0263, 0.4186, 0.6505], ["Mg", 0.0444, 0.0957, 0.7133], ["Mg", 0.5395, 0.2474, 0.5909], ["Mg", 0.1058, 0.2994, 0.7658], ["O", 0.61, 0.3704, 0.7645], ["Mg", 0.2791, 0.1784, 0.6966], ["Mg", 0.5631, 0.9356, 0.8105], ["O", 0.4656, 0.5871, 0.5908], ["Mg", 0.3458, 0.946, 0.8224], ["O", 0.6533, 0.7233, 0.6927], ["O", 0.6753, 0.9457, 0.586], ["O", 0.5795, 0.5974, 0.9743], ["O", 0.0573, 0.1818, 0.6638], ["Mg", 0.6391, 0.1969, 0.7535], ["O", 0.8332, 0.7851, 0.8989], ["O", 0.6149, 0.8346, 0.7683], ["O", 0.4026, 0.2651, 0.7675], ["O", 0.3058, 0.1749, 0.6391], ["O", 0.9211, 0.861, 0.5812], ["Mg", 0.732, 0.2669, 0.6806], ["O", 0.6474, 0.1403, 0.4862], ["Mg", 0.9459, 0.488, 0.6962], ["O", 0.3758, 0.8369, 0.8963], ["Mg", 0.2007, 0.6973, 0.8641], ["Mg", 0.4701, 0.4448, 0.5764], ["O", 0.8488, 0.3641, 0.6902], ["Mg", 0.1738, 0.3214, 0.9235], ["Mg", 0.889, 0.3182, 0.7414], ["Mg", 0.6844, 0.9559, 0.7461], ["O", 0.7493, 0.3239, 0.5088], ["O", 0.0318, 0.7999, 0.9498], ["O", 0.4012, 0.0987, 0.7075], ["Mg", 0.8553, 0.1182, 0.7706], ["O", 0.8192, 0.4153, 0.7769], ["O", 0.0765, 0.9144, 0.8862], ["Mg", 0.1068, 0.7095, 0.68], ["Mg", 0.7754, 0.833, 0.5971], ["O", 0.156, 0.2313, 0.8141], ["O", 0.8315, 0.7842, 0.6476], ["O", 0.2932, 0.9339, 0.6462], ["Mg", 0.4956, 0.5372, 0.7604], ["Mg", 0.134, 0.5114, 0.6337], ["O", 0.5166, 0.999, 0.5147], ["O", 0.4307, 0.6872, 0.7648], ["Mg", 0.841, 0.6353, 0.9005], ["Mg", 0.8555, 0.3197, 0.8642], ["O", 0.1656, 0.5193, 0.4906], ["O", 0.3159, 0.6157, 0.8446], ["Mg", 0.5157, 0.8016, 0.8697], ["Mg", 0.0193, 0.813, 0.5442], ["O", 0.461, 0.877, 0.6984], ["Mg", 0.2611, 0.5186, 0.5344], ["O", 0.5206, 0.1076, 0.6363], ["O", 0.3036, 0.2364, 0.9296], ["O", 0.8693, 0.5506, 0.6213], ["O", 0.2301, 0.7837, 0.7023], ["O", 0.4046, 0.642, 0.6771], ["O", 0.8368, 0.2144, 0.8209], ["Mg", 0.7202, 0.4915, 0.7465], ["O", 0.2761, 0.4806, 0.6449], ["O", 0.6604, 0.1629, 0.5724], ["O", 0.9164, 0.8545, 0.8271], ["Mg", 0.7083, 0.8677, 0.9071], ["O", 0.4506, 0.3777, 0.9849], ["Mg", 0.1801, 0.6876, 0.5804], ["Mg", 0.1027, 0.5285, 0.7549], ["Mg", 0.664, 0.4511, 0.5208], ["Mg", 0.9941, 0.2008, 0.8171], ["Mg", 0.3496, 0.3043, 0.5274], ["Mg", 0.3533, 0.5991, 0.6277], ["O", 0.9172, 0.0021, 0.7164], ["O", 0.5271, 0.8007, 0.6288], ["Mg", 0.5101, 0.1543, 0.8459], ["Mg", 0.2802, 0.5261, 0.9115], ["O", 0.1472, 0.5293, 0.576], ["O", 0.7426, 0.7221, 0.4986], ["Mg", 0.4385, 0.1055, 0.7645], ["O", 0.2364, 0.4053, 0.8808], ["O", 0.0253, 0.4029, 0.7356], ["Mg", 0.5007, 0.3356, 0.805], ["Mg", 0.993, 0.2084, 0.9236], ["O", 0.6786, 0.9767, 0.6882], ["O", 0.2466, 0.4342, 0.9577], ["O", 0.0421, 0.325, 0.9559], ["O", 0.8187, 0.5789, 0.7134], ["Mg", 0.6169, 0.6902, 0.5234], ["O", 0.1857, 0.2675, 0.7215], ["Mg", 0.465, 0.8963, 0.9355], ["O", 0.0371, 0.0571, 0.8302], ["O", 0.4234, 0.597, 0.9216], ["O", 0.8366, 0.027, 0.5258], ["O", 0.4859, 0.4175, 0.895], ["Mg", 0.1633, 0.1482, 0.625], ["Mg", 0.0808, 0.6557, 0.9385], ["Mg", 0.2974, 0.2786, 0.8087], ["O", 0.3761, 0.3237, 0.6938], ["Mg", 0.6138, 0.3371, 0.8942], ["O", 0.1786, 0.0112, 0.7112], ["Mg", 0.9798, 0.8006, 0.893], ["O", 0.5362, 0.4755, 0.6995], ["O", 0.6362, 0.6065, 0.7679], ["O", 0.7043, 0.3481, 0.6316], ["Mg", 0.3001, 0.3438, 0.6165], ["O", 0.7102, 0.9967, 0.9422], ["Mg", 0.4612, 0.8339, 0.7518], ["Mg", 0.3366, 0.7339, 0.8085], ["Mg", 0.7721, 0.651, 0.6659], ["Mg", 0.4961, 0.4771, 0.9477], ["O", 0.3289, 0.4106, 0.5652], ["O", 0.4093, 0.2606, 0.844], ["Mg", 0.9703, 0.7782, 0.625], ["O", 0.3115, 0.7315, 0.6073], ["O", 0.5779, 0.0589, 0.7514], ["O", 0.4593, 0.0427, 0.816], ["Mg", 0.5383, 0.8859, 0.584], ["Mg", 0.7249, 0.1435, 0.8475], ["O", 0.4583, 0.8243, 0.8189], ["Mg", 0.7625, 0.2375, 0.6018], ["O", 0.5702, 0.6461, 0.8573], ["O", 0.2147, 0.6618, 0.9177], ["Mg", 0.3989, 0.0728, 0.5423], ["Mg", 0.9183, 0.8976, 0.7707], ["Mg", 0.8191, 0.6571, 0.5375], ["O", 0.7701, 0.1447, 0.6453], ["O", 0.8122, 0.0326, 0.8699], ["O", 0.0772, 0.6622, 0.6245], ["Mg", 0.7844, 0.9204, 0.8346], ["O", 0.0746, 0.5845, 0.9878], ["O", 0.8322, 0.5916, 0.8452], ["O", 0.7133, 0.5723, 0.916], ["O", 0.6143, 0.1816, 0.8876], ["Mg", 0.191, 0.8865, 0.7479]]}, "definitions": "The barrier for holes is the channel's valence edge less the insulator's, and that for electrons is the insulator's conduction edge less the channel's. By our own rule, the glass's valence edge passes over one filled level for every 20 anions, which in oxides usually puts it 0.2 to 0.7 eV under the highest, and with nitrogen can put it further. Its conduction edge passes over up to as many empty levels that are spread over fewer than ten atoms.", "notes_on_the_results": {"caveats": ["The channel has next to no gap in this calculation, and any that the real one has would lower the barrier for electrons."]}, "run_times": ["r²SCAN and HSE06 on the channel's crystal in our DFT code (8 atoms): 59 s on 16 vCPUs (AMD EPYC).", "melt, quench and vibrations of the glass with PET-MAD, 6 runs (132 atoms): 2,167 to 2,276 s each on 4 vCPUs (AMD EPYC).", "r²SCAN relaxation of the glass in our DFT code, 6 runs (132 atoms): 111 to 925 s each on 16 vCPUs (AMD EPYC, Intel Xeon).", "levels of the glass in our DFT code, once with HSE06 and twice with dielectric-dependent PBE0, 6 runs (132 atoms): 323 to 548 s each on 16 vCPUs (AMD EPYC).", "melt and quench of the insulator on the channel with PET-MAD, 10 runs (330 atoms): 804 to 3,514 s each on 16 vCPUs (AMD EPYC, Intel Xeon).", "r²SCAN relaxation of the stack in our DFT code, 10 runs (330 atoms): 360 to 1,215 s each on 16 vCPUs (AMD EPYC, Intel Xeon)."]}